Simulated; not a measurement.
{"formula": "SrS2", "space_group": "I4/mcm", "property": "surface energy and band edges", "of": {"face": "(1 1 2)", "termination": "half a plane of Sr2S2, with S at 0.70 Å beneath it as cut"}, "method": {"name": "r²SCAN on a slab, with HSE06 for the band edges that are marked so", "program": "our DFT code", "known_error": "In our tests on ten faces, ionisation energies were on average 0.4 eV off in HSE06 and 0.8 in r²SCAN, and up to 1.1 and 1.7 too low (MgO), and seven faces' affinities 0.3 and 0.4 eV off on average, and up to 0.9 and 1.2; the surface energy is untested."}, "notes": ["The cut leaves half of one plane on each side, and a face that ends in a whole plane can have very different values.", "The cut breaks 15.9 Sr–S (3.10 Å) and 4.0 S–S (2.11 Å) bonds per nm², for the two new faces together.", "The slab is bare and stoichiometric. A learned potential (PET-OMat) chose its cut and starting positions, from which r²SCAN relaxed it, with its middle held. A reconstruction may have been missed.", "The remaining notes are on the crystal's structure and ground state.", "The measured crystal that matches it was made under high pressure, and may be only metastable at normal pressure.", "The gap in r²SCAN is typically 20 to 30% too narrow, by our tests."], "caution": "The crystal's structure or ground state is in some doubt; see the notes after the results.", "values": {"surface_energy_J_per_m2": 0.57, "ionisation_energy_eV": 3.83, "electron_affinity_eV": 2.16, "ionisation_energy_hse06_eV": 4.21, "electron_affinity_hse06_eV": 1.86, "gap_at_face_eV": 1.67, "tensile_surface_stress_averaged_over_directions_N_per_m": 0.9, "outer_atoms_move_out_from_slab_middle_A": {"S": 0.03, "Sr": -0.3}}, "structure": {"cell": {"a": 6.128, "c": 7.683}, "sites": [["Sr", "4a", 0, 0, 0.25], ["S", "8h", 0.1218, 0.6218, 0]], "relaxed_in": "r²SCAN", "starting_structure": "a measured one from the Crystallography Open Database", "slab": {"atoms": 42, "thickness_A": 20.1, "surface_cell": {"a": 5.79, "b": 8.67, "gamma": 90.0}}}, "ground_state": {"method": "r²SCAN", "program": "our DFT code", "energy_above_hull_meV_per_atom": 22, "magnetic_order": "none"}, "notes_on_the_results": {"notes": ["Relaxing forms new S–S bonds of 2.13 Å in place of severed ones.", "Another cut of this face gives 0.6 J/m².", "The remaining notes are on the crystal's structure and ground state.", "Only estimates put some other structures of this formula higher, so one may still be lower. They rest partly on a stored DFT result in ABINIT's r²SCAN, shifted by a fit to the scale of our DFT code's r²SCAN, and partly on a structure that a learned potential relaxed, and DFT didn't."]}, "run_times": {"this_property": ["The learned potential PET-OMat, first guess at the structure, which DFT may not use (6 atoms): 8 s on 4 vCPUs (Intel Xeon).", "The learned potential PET-OMat, screening and relaxations of candidate slabs, 3 runs (at most 128 atoms): from 29 s (1 face) to 5.2 min (13 faces) on 16 vCPUs, summing to 6.2 min.", "Our DFT code, r²SCAN relaxation in a fixed cell, 10 runs (cell with vacuum): from 11 s (30 atoms, 9 k-points, 4 steps) to 48 s (60 atoms, 6 k-points, 4 steps) on 16 vCPUs (AMD EPYC), summing to 3.8 min.", "Our DFT code, r²SCAN single point, 10 runs (cell with vacuum): from 10 s (30 atoms, 12 k-points) to 39 s (60 atoms, 12 k-points) on 16 vCPUs (AMD EPYC), summing to 3.2 min.", "Our DFT code, r²SCAN single point, 8 runs: from 5 s (6 atoms, 96 k-points) to 33 s (36 atoms, 4 k-points, cell with vacuum) on 4 vCPUs (AMD EPYC), summing to 2.4 min.", "Our DFT code, r²SCAN single point with band energies, 5 runs (12 k-points, cell with vacuum): from 40 s (42 atoms, bands at 20 k-points) to 1.8 min (60 atoms, bands at 14 k-points) on 16 vCPUs (AMD EPYC), summing to 4.8 min.", "Our DFT code, r²SCAN single point with band energies (6 atoms, 75 k-points, bands at 1 k-point): 6 s on 4 vCPUs (AMD EPYC).", "Our DFT code, HSE06 single point with band energies (6 atoms, 75 k-points, bands at 4 k-points): 12 s on 16 vCPUs (AMD EPYC).", "Our DFT code, HSE06 single point, 5 runs (cell with vacuum): from 2.3 min (30 atoms, 4 k-points) to 13 min (30 atoms, 6 k-points) on 16 vCPUs (AMD EPYC), summing to 33 min.", "Together these used 14 vCPU-hours.", "These runs were for 5 cuts of its faces together."]}}